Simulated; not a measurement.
{"formula": "SrPbO3", "space_group": "Pnma", "property": "relaxed structure and ground state", "method": {"name": "vdW-DF2", "program": "VASP 6.6.1", "in_general": "The crystal is relaxed with density functional theory in VASP, a plane-wave PAW code, using vdW-DF2, a nonlocal van der Waals functional, with spin. DFT starts from a learned potential's guess (PET-MAD or PET-OMat) where that lies near the starting structure, and from the starting structure too where the guess goes far. A few collinear magnetic orders are tried wherever a moment survives, and the relaxation keeps the starting symmetry unless such an order lowers it. All this is at 0 K, for perfectly ordered crystals, without zero-point energy, spin–orbit coupling or a Hubbard U. VASP gives the energies, forces and stresses, and our own optimiser moves the atoms and the cell, with the stress corrected for the finite cutoff."}, "structure": {"cell": {"a": 6.244, "b": 8.627, "c": 6.06}, "sites": [["Sr", "4c", 0.0535, 0.25, 0.4856], ["Pb", "4a", 0, 0, 0], ["O", "4c", 0.4527, 0.25, 0.6096], ["O", "8d", 0.2024, 0.5577, 0.6976]], "relaxed_in": "vdW-DF2", "starting_structure": "a measured one from the Crystallography Open Database", "before_relaxation": {"space_group": "Pnma", "cell": {"a": 5.964, "b": 8.32, "c": 5.86}, "sites": [["Sr", "4c", 0.0453, 0.25, 0.4879], ["Pb", "4a", 0, 0, 0], ["O", "4c", 0.4654, 0.25, 0.6129], ["O", "8d", 0.204, 0.553, 0.7046]]}}, "values": {"volume_Å3_per_atom": 16.32, "density_g_per_cm3": 6.98, "formation_energy_eV_per_atom": -1.977, "band_gap_eV": 0.63, "least_direct_gap_eV": 0.7, "magnetic_order": "none"}, "measured": ["Measured at an unlisted temperature: a = 5.964 Å, b = 8.320 Å and c = 5.860 Å (Zeitschrift für Naturforschung B 30, 277, 1975; COD 2002889). The relaxed volume is 12.3% larger. In the measured cell, the relaxed fractional coordinates put every atom within 0.08 Å of its measured place."], "notes_on_the_results": {"notes": ["Relaxed SrPbO₃: space group Pnma, 20 atoms in the primitive cell, 16.32 Å³ per atom, 6.98 g/cm³", "Neighbours: Sr has 8 O at 2.53 to 3.09 Å [1 more O at 3.66 Å]. Pb has 6 O (2 at 2.27 and 4 at 2.28 Å) [PbO₆ octahedron, angles 87 to 93°]. O1 has 2 Pb at 2.28 Å (143° apart) and 2 Sr at 2.53 and 2.60 Å. O2 has 2 Pb at 2.27 and 2.28 Å (146° apart) and 3 Sr (1 at 2.56, 1 at 2.85 and 1 at 3.09 Å). The shortest Sr–Pb distance is 3.53 Å.", "Formation energy: −1.977 eV per atom, from fcc Sr (space group Fm-3m), fcc Pb (space group Fm-3m) and O₂ molecules.", "Magnetism: no moments survive from a start with parallel spins.", "Band gap (vdW-DF2): 0.63 eV, indirect, from the zone-boundary point k = (0.5, 0, 0.5) to Γ. The least direct gap is 0.70 eV, at Γ. Here k is in the reciprocal axes of the conventional cell."]}, "run_times": {"this_calculation": ["VASP, vdW-DF2 single point, 2 runs (20 atoms): 72 s (3×3×3 k-mesh, spin-polarised, light settings) and 3.4 min (72 k-points) on 32 vCPUs (AMD EPYC).", "The learned potential PET-OMat, finite-difference Hessian to precondition DFT's relaxation (20 atoms): 12 s on 4 vCPUs (AMD EPYC).", "VASP, vdW-DF2 relaxation (20 atoms, 36 k-points, 5 steps): 8.6 min on 32 vCPUs (AMD EPYC).", "VASP, vdW-DF2 single point with band energies (20 atoms, 72 k-points, bands at 118 k-points): 8.1 min on 32 vCPUs (AMD EPYC).", "Together these used 11 vCPU-hours."]}}